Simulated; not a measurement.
{"formula": "SrAu5Sn2", "space_group": "Immm", "property": "optical response and colour of a metal", "method": {"name": "r²SCAN", "program": "our DFT code", "known_error": "In our tests on 21 metals, its reflectance near 633 nm missed the measured one by 4 percentage points in the median, but by 19 to 28 in copper, TiN and AuAl₂, and in an earlier test by 38 in VN."}, "notes": ["The spectrum is that of independent particles, without local fields or spin–orbit coupling. The free electrons' damping isn't calculated, but taken as 0.1 eV. The transitions between bands are smeared by 0.1 eV, and their lifetimes, which would smooth peaks and dips, are left out.", "A reflectance is a flat surface's at normal incidence, and the colour is that of its mirror reflection in daylight. They and ε are means over polarisations. The film is free-standing and has that mean ε, and the sunlight is AM1.5G. The sphere is far smaller than the wavelength, and a value for a range is a mean over photon energy.", "r²SCAN puts the filled d bands of Au too high, so any transitions from them begin too low, in a true metal by some tenths of an eV.", "The lowest plasmon is taken as the first energy at which ε₁ rises through zero with an ε₂ under 2, or under 5 if that zero is sharp. The strongest peak of energy loss can lie far higher. Over 8 eV ε₁ often grazes zero, so the plasmon can be many eV wide, and another zero could have counted. Its energy hasn't been tested against measurement."], "structure": {"cell": {"a": 4.409, "b": 7.331, "c": 11.266}, "sites": [["Sr", "2a", 0, 0, 0], ["Au", "2d", 0.5, 0, 0.5], ["Au", "8l", 0, 0.1937, 0.3741], ["Sn", "4j", 0.5, 0, 0.2547]], "relaxed_in": "r²SCAN", "starting_structure": "a calculated one from the Alexandria database"}, "values": {"unscreened_plasma_energy_of_free_electrons_eV": 5.03, "least_unscreened_plasma_energy_over_polarisations_eV": 4.93, "polarisation_of_plasmon_and_onset": "none, as they are those of the mean ε", "lowest_plasmon_eV": 10.76, "interband_onset_eV": null, "reflectance_percent": {"450 nm": 55, "550 nm": 65, "633 nm": 64, "650 nm": 64}, "permittivity_at_633_nm": {"ε1": -8.1, "ε2": 20}, "interband_ε2": {"0.5 eV": 68, "0.75 eV": 51, "1 eV": 29, "1.25 eV": 23, "1.5 eV": 21, "2 eV": 20, "3 eV": 8.3, "5 eV": 5.1}, "plasmonic_quality_−ε1/ε2_at_633_nm": 0.4, "colour_CIELAB": {"L*": 84, "a*": -3, "b*": 7, "C*": 8}, "sunlight_absorbed_by_an_opaque_piece_percent": 35, "daylight_through_a_10_nm_film_percent": 25, "width_of_hyperbolic_range_eV": 0.0, "absorption_of_a_small_sphere_in_water_um2_per_um3": {"400 to 700 nm": 22, "700 to 1350 nm": 5.3}, "mean_interband_ε2_from_800_to_2500_nm": 36}, "ground_state": {"method": "r²SCAN", "program": "our DFT code", "energy_above_hull_meV_per_atom": 35, "magnetic_order": "none"}, "repeats": [{"of": "a metal's optical spectrum", "report": ["Where the record gives no value, any figure that this repeat has for it isn't a value either.", "Optical spectrum by independent particles, in VASP with r²SCAN, on the structure that r²SCAN relaxed in our DFT code, without local fields or spin–orbit coupling. It takes from our DFT code what the highest bands add to ε₁. The free electrons' damping isn't calculated, but taken as 0.1 eV. VASP smears the transitions by 0.23 eV, against 0.1 in our DFT code, so more of the lowest ones' absorption can show at 0.5 eV. VASP's usual k-meshes left some of the spectrum's values unsettled, so they are all from a denser run.", "The free electrons' plasma energy is 5.01 eV (4.9 along a, 5.1 along b and 5.0 along c). With the other transitions, the lowest plasmon lies at 10.67 eV, where the mean ε₁ rises through zero and ε₂, with the free electrons' part, is 1.6.", "The transitions between bands give a mean ε₂ of 68 at 0.5 eV, 31 at 1 eV, 20 at 2 eV, 8.6 at 3 eV and 5.2 at 5 eV. It is already over 1 at 0.3 eV, the lowest energy that is looked at, so no onset is given. A clear window, in which it stays under 1 just above the plasmon, is looked for only where the plasmon lies under 5 eV.", "At 633 nm (1.96 eV) the mean ε is −7.5 + 20i, so that −ε₁/ε₂ is 0.37, and a flat surface reflects 63%, as a mean over polarisations. By axis it reflects 59% along a, 66% along b and 63% along c, a contrast of 7 points.", "It reflects 56% at 450 nm, 64% at 550 nm and 63% at 650 nm. In daylight that is a lightness L* of 83, with a* = −3 (red is positive and green negative) and b* = 6 (yellow is positive and blue negative), for a chroma of 7.", "An opaque piece absorbs 35% of sunlight (AM1.5G), and a free film 10 nm thick, with its ε averaged over directions, would pass 25% of daylight.", "A sphere of it in water, far smaller than the wavelength, has a cross-section for absorption, in μm² for each μm³, of 21 from 400 to 700 nm and 5.2 from 700 to 1350 nm, as means over photon energy. It has no strong, clear peak between 0.5 and 5 eV, but rises to 93 by 5 eV. The sphere's plasmon needs ε₁ near −3.5 and a small ε₂.", "From 800 to 2500 nm the transitions between bands give a mean ε₂ of 36. Within that range their ε₂ is 68 at 0.5 eV, 49 at 0.75 eV, 31 at 1 eV, 23 at 1.25 eV and 22 at 1.5 eV.", "From 7.84 eV to 8 eV, the highest that is looked at, ε₁ is negative for one polarisation and positive for another. But to count as hyperbolic it has to be larger in size than ε₂ in both, and no such range is 0.05 eV wide. Within that stretch it comes nearest at 7.99 eV, where ε is 0.11 + 2.8i along a, −0.59 + 3.4i along b and −0.23 + 2.7i along c.", "These values are from the mean of the spectra on several k-meshes, whose plasma energies are 4.9, 5.0 and 5.1 eV."]}], "notes_on_the_results": {"notes": ["The free electrons' plasma energy is 5.03 eV (4.9 along a, 5.2 along b and 5.0 along c). With the transitions between bands, the lowest plasmon lies at 10.76 eV, where the mean ε₁ rises through zero and ε₂, with the free electrons' part, is 1.7.", "The mean ε₂ of the transitions between bands is already over 1 at 0.3 eV, the lowest energy that is looked at, so no onset is given. A clear window, in which it stays under 1 just above the plasmon, is looked for only where the plasmon lies under 5 eV.", "At 633 nm, depending on the polarisation, it reflects 60% along a, 67% along b and 63% along c, a contrast of 6 points by the unrounded values.", "The absorption of a small sphere of it in water has no strong, clear peak between 0.5 and 5 eV, but rises to 95 μm² per μm³ by 5 eV. The sphere's plasmon needs ε₁ near −3.5 and a small ε₂.", "From 3.76 eV to 4.01 eV, ε₁ is negative for one polarisation and positive for another, and that is the widest of several such stretches. But to count as hyperbolic it has to be larger in size than ε₂ in both, and no such range is 0.05 eV wide. Within that stretch it comes nearest at 3.88 eV, where ε is −0.98 + 7.4i along a, 0.16 + 6.9i along b and −4.3 + 7.3i along c."]}, "run_times": {"this_property": ["Our DFT code, r²SCAN single point with independent-particle optics (8 atoms, 320 k-points, 80-point k-mesh for the optics, 126 bands, k·p interpolation between the k-points): 79 s on 4 vCPUs (AMD EPYC)."]}}